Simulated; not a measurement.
{"material": "amorphous SiO₂/largely crystalline HfO₂ with an oxide layer of 75% Cs and 25% Pb", "family": "dipole layers between amorphous silica and largely crystalline hafnia", "design": {"dopant": "Cs", "codopant": "Pb", "share": 25}, "added_cations_1e14_per_cm2": {"Cs": 5.44, "Pb": 1.81}, "method": "Learned potentials made this structure. NEP89 quenched the two films, and PET-MAD relaxed them, and then, with every mass set to 25 u, melted the middle of the stack at 5000 K, held it at 3200 K for 4.5 ps, cooled it to 1400 K in 9 ps and then to 100 K, and relaxed it. r²SCAN at 500 eV (PAW, Γ point, dipole correction) then relaxed it for up to 12 steps, towards 0.12 eV/Å. Atoms tagged 0 stayed where the potentials put them, and those tagged 2 moved as one body. The undoped stacks' and crystalline oxides' values were calculated beforehand in the DFT code, with the same PAW files. A threshold shift is the vacuum step of a blank, which is the same stack with a layer of HfO₂, less this stack's.", "check_against_measurements": "This method missed its check: for six elements, differences between mean shifts were 0.32 V off, where 0.25 was allowed and predicting no change gives 0.44. That supports a large change's direction, and not its size. The other quantities are unchecked. No measured shift was compared for Cs. No measured shift was compared for Pb.", "limits": "There is no silicon channel, gate metal or fixed charge, and the layer was put at the interface by hand. The potentials have no explicit long-range electrostatics. PET-MAD's energies favour large dipoles more than r²SCAN's do, so it probably exaggerates differences between layers. The slab's free faces can set its gap. The melt's height is fixed by an assumed volume for each oxide, which the added thickness mostly repeats.", "note": "This is one small glass. Its step scatters from glass to glass by 0.6 to 1.2 V, depending on the layer, so only the mean of many is a prediction. A state's shares are as the DFT code divides it among the atoms, and another division would give other shares.", "zero_of_the_shifts": "The blank only adds HfO₂ to HfO₂, which should shift nothing, yet its vacuum step lies 0.26 ± 0.05 V from that of the stack with no layer, for an unknown cause. So the zero of these shifts is unsure by about that much, and those from the blank were mostly more negative than the measured ones.", "threshold_shift_of_all_cells_V": {"mean": -2.036, "standard_error": 0.105, "cells": 127, "mean_from_the_stack_with_no_layer": -1.767}, "r2SCAN": {"vacuum_step_hafnia_less_silica_eV": -0.119, "slab_gap_eV": 3.994, "highest_filled_state_shares": {"O": 0.95, "Si": 0.0, "Hf": 0.03, "Pb": 0.02, "Cs": 0.0}, "lowest_empty_state_shares": {"O": 0.4, "Si": 0.05, "Hf": 0.05, "Pb": 0.2, "Cs": 0.3}, "threshold_shift_V": -0.879, "largest_force_left_eV_per_angstrom": 0.104, "dopants": {"Cs": {"effective_coordination_number": 5.87, "oxygen_bond_angstrom": 3.11, "share_of_its_oxygens_on_Si": 0.59, "share_of_its_oxygens_on_Hf": 0.44}, "Pb": {"effective_coordination_number": 3.85, "oxygen_bond_angstrom": 2.333, "share_of_its_oxygens_on_Si": 0.14, "share_of_its_oxygens_on_Hf": 0.86}}, "Si_O_Si_bridges": 46, "oxygens_on_one_Si": 4, "O_O_bonds": 0}, "structure_from_the_learned_potentials": {"cell_angstrom": [10.5, 10.5, 30.0], "elements": "O O Si Si Si Si O Si O O O Si O O O O O O O O Si Si Si Si O O O O O O O Si O O O O O O Si O Si O O O Si Si Si Si O O Si Si Si O O O Si O O O O O O Si Si Si O O O O O O Hf O O O Hf O Hf O O Hf Hf O Hf O O O O Hf O Hf Hf O O O O O O O O O O O O O O O O Hf O O Hf Hf O Hf O O O O Hf Hf Hf O Hf Hf Hf Hf O O O O O O Hf O O O O Hf Hf O O Hf Pb O O Cs O Cs O Cs Cs O Pb Cs Cs", "tags": "0100001111100111010100100100001000100110110110111110111110110001001100001121112222212221222111221122212121111112122221121212122112112221121121211111111111111", "positions_angstrom": [[1.488, 1.186, 6.806], [3.611, 1.323, 9.938], [5.208, 3.607, 6.15], [2.001, 6.512, 8.371], [0.108, 1.765, 7.501], [2.524, 10.424, 6.58], [0.189, 3.961, 10.97], [7.975, 1.168, 11.646], [1.513, 1.781, 11.428], [3.802, 2.892, 12.003], [6.907, 2.328, 11.996], [10.142, 4.735, 7.8], [2.964, 9.984, 8.099], [9.396, 8.98, 10.545], [4.75, 9.582, 10.049], [8.096, 0.24, 12.962], [0.076, 7.246, 5.007], [4.593, 7.429, 11.392], [6.92, 10.474, 6.019], [5.991, 9.216, 12.577], [5.449, 0.636, 6.353], [6.545, 5.991, 6.292], [4.05, 4.307, 12.726], [3.738, 6.014, 6.015], [5.057, 3.62, 7.767], [6.523, 3.844, 9.894], [7.717, 6.801, 5.536], [5.443, 2.107, 5.673], [2.614, 6.814, 5.182], [1.752, 9.341, 5.648], [2.427, 6.961, 9.863], [5.653, 4.68, 8.83], [9.348, 0.839, 6.991], [1.266, 7.563, 7.375], [6.922, 8.235, 10.309], [9.539, 5.99, 6.98], [3.376, 6.123, 7.6], [8.377, 8.102, 12.869], [9.434, 4.977, 10.664], [9.103, 8.836, 6.121], [7.422, 9.311, 13.411], [0.21, 1.863, 9.119], [10.342, 3.314, 7.02], [9.446, 1.769, 11.429], [6.768, 3.869, 11.488], [9.23, 7.217, 5.936], [3.136, 1.478, 11.518], [5.566, 8.674, 11.08], [4.536, 5.366, 9.761], [9.134, 4.658, 9.098], [0.245, 2.355, 10.661], [4.172, 0.146, 8.978], [3.662, 6.309, 10.7], [8.211, 4.581, 11.661], [9.788, 6.479, 11.106], [0.492, 8.265, 12.686], [9.712, 7.973, 11.835], [7.96, 9.428, 8.216], [3.368, 0.358, 12.594], [7.513, 0.312, 10.366], [6.523, 4.466, 5.724], [3.907, 4.44, 5.587], [3.986, 0.092, 5.833], [7.999, 9.348, 9.811], [1.427, 7.761, 5.758], [8.323, 10.082, 6.789], [5.652, 4.607, 12.395], [3.124, 5.452, 11.964], [5.176, 6.732, 5.825], [1.083, 5.178, 8.411], [6.45, 5.825, 7.942], [5.37, 0.556, 7.972], [7.404, 1.671, 20.863], [2.054, 2.539, 20.809], [7.479, 4.208, 23.171], [7.266, 5.716, 19.333], [3.824, 6.69, 20.844], [7.907, 3.11, 19.59], [7.48, 7.989, 24.55], [0.485, 6.743, 22.969], [3.98, 4.214, 23.181], [5.73, 5.325, 23.454], [3.978, 7.992, 24.556], [9.291, 4.717, 16.766], [5.73, 0.081, 23.463], [0.48, 4.213, 23.18], [9.229, 1.443, 24.943], [9.009, 0.39, 21.201], [2.229, 1.448, 24.95], [3.979, 2.744, 24.574], [5.73, 1.445, 24.94], [0.65, 4.131, 20.729], [7.197, 7.01, 20.756], [7.856, 1.782, 16.493], [2.23, 9.14, 24.987], [2.23, 3.893, 24.993], [4.218, 5.777, 19.101], [0.328, 8.834, 19.554], [9.226, 3.889, 24.992], [0.482, 9.467, 23.17], [3.972, 1.495, 22.987], [4.108, 2.976, 19.087], [2.228, 6.698, 24.934], [5.307, 8.083, 20.657], [7.478, 1.491, 22.985], [7.242, 9.462, 15.006], [6.275, 4.049, 17.5], [5.819, 0.37, 21.32], [1.6, 6.334, 16.451], [7.425, 10.413, 16.918], [7.313, 8.48, 19.319], [3.968, 6.743, 22.97], [9.018, 9.526, 19.676], [0.482, 7.99, 24.555], [5.732, 9.136, 24.982], [2.23, 0.086, 23.468], [7.48, 9.463, 23.164], [9.033, 7.939, 21.068], [7.24, 0.537, 19.123], [3.978, 9.468, 23.171], [5.681, 4.379, 19.49], [0.48, 2.744, 24.575], [5.587, 9.77, 19.532], [9.231, 6.693, 24.922], [0.582, 5.043, 17.562], [9.23, 5.324, 23.454], [2.229, 5.33, 23.459], [4.001, 1.905, 20.801], [2.363, 7.984, 20.873], [5.733, 3.89, 24.993], [0.683, 5.898, 19.368], [2.158, 5.354, 21.372], [5.728, 6.696, 24.921], [0.481, 1.495, 22.988], [7.48, 2.742, 24.571], [2.046, 3.765, 16.972], [5.745, 2.946, 21.029], [9.228, 9.134, 24.98], [3.809, 0.253, 19.708], [8.074, 3.382, 17.652], [9.231, 0.08, 23.464], [5.648, 5.579, 21.354], [7.478, 6.737, 22.967], [0.483, 7.283, 20.836], [2.03, 2.008, 18.396], [9.082, 9.731, 17.594], [5.594, 9.764, 17.492], [0.541, 5.271, 13.836], [9.589, 5.231, 21.372], [0.414, 0.438, 13.964], [0.191, 3.396, 18.908], [7.117, 6.873, 16.693], [5.067, 1.671, 14.754], [3.695, 4.346, 14.264], [3.64, 5.219, 16.502], [2.396, 8.782, 17.809], [3.125, 8.276, 13.799]]}, "structure_after_r2SCAN": {"cell_angstrom": [10.5, 10.5, 30.0], "elements": "O O Si Si Si Si O Si O O O Si O O O O O O O O Si Si Si Si O O O O O O O Si O O O O O O Si O Si O O O Si Si Si Si O O Si Si Si O O O Si O O O O O O Si Si Si O O O O O O Hf O O O Hf O Hf O O Hf Hf O Hf O O O O Hf O Hf Hf O O O O O O O O O O O O O O O O Hf O O Hf Hf O Hf O O O O Hf Hf Hf O Hf Hf Hf Hf O O O O O O Hf O O O O Hf Hf O O Hf Pb O O Cs O Cs O Cs Cs O Pb Cs Cs", "tags": "0100001111100111010100100100001000100110110110111110111110110001001100001121112222212221222111221122212121111112122221121212122112112221121121211111111111111", "positions_angstrom": [[1.488, 1.186, 6.806], [3.576, 1.303, 9.893], [5.208, 3.607, 6.15], [2.001, 6.512, 8.371], [0.108, 1.765, 7.501], [2.524, 10.424, 6.58], [0.205, 3.853, 10.953], [8.019, 1.057, 11.704], [1.538, 1.679, 11.448], [3.841, 2.912, 11.756], [6.978, 2.266, 11.973], [10.142, 4.735, 7.8], [2.964, 9.984, 8.099], [9.486, 8.864, 10.404], [4.786, 9.566, 10.005], [8.089, 0.119, 13.028], [0.076, 7.246, 5.007], [4.606, 7.402, 11.328], [6.92, 10.474, 6.019], [6.056, 9.123, 12.474], [5.449, 0.636, 6.353], [6.545, 5.991, 6.292], [4.088, 4.206, 12.66], [3.738, 6.014, 6.015], [5.057, 3.62, 7.767], [6.543, 3.841, 9.882], [7.717, 6.801, 5.536], [5.443, 2.107, 5.673], [2.614, 6.814, 5.182], [1.752, 9.341, 5.648], [2.419, 6.93, 9.871], [5.653, 4.68, 8.83], [9.348, 0.839, 6.991], [1.266, 7.563, 7.375], [6.943, 8.142, 10.215], [9.539, 5.99, 6.98], [3.376, 6.123, 7.6], [8.467, 7.987, 12.668], [9.489, 4.907, 10.654], [9.103, 8.836, 6.121], [7.478, 9.1, 13.31], [0.203, 1.805, 9.12], [10.342, 3.314, 7.02], [9.497, 1.639, 11.483], [6.816, 3.813, 11.473], [9.23, 7.217, 5.936], [3.174, 1.459, 11.486], [5.601, 8.616, 10.991], [4.514, 5.328, 9.748], [9.143, 4.628, 9.09], [0.269, 2.244, 10.683], [4.172, 0.146, 8.978], [3.658, 6.272, 10.701], [8.254, 4.544, 11.649], [9.93, 6.394, 11.05], [0.597, 8.258, 12.588], [9.84, 7.912, 11.723], [7.96, 9.428, 8.216], [3.513, 0.377, 12.565], [7.566, 0.194, 10.426], [6.523, 4.466, 5.724], [3.907, 4.44, 5.587], [3.986, 0.092, 5.833], [8.044, 9.263, 9.794], [1.427, 7.761, 5.758], [8.323, 10.082, 6.789], [5.702, 4.533, 12.398], [3.18, 5.432, 11.994], [5.176, 6.732, 5.825], [1.083, 5.178, 8.411], [6.45, 5.825, 7.942], [5.37, 0.556, 7.972], [7.396, 0.298, 20.727], [2.035, 1.201, 20.45], [7.449, 2.774, 22.979], [7.356, 4.319, 19.128], [3.787, 5.316, 20.681], [8.052, 1.757, 19.596], [7.45, 6.555, 24.358], [0.454, 5.308, 22.776], [3.949, 2.78, 22.988], [5.7, 3.891, 23.262], [3.947, 6.558, 24.363], [9.389, 3.678, 16.56], [5.7, -1.353, 23.27], [0.449, 2.779, 22.988], [9.199, 0.009, 24.75], [8.99, -1.017, 21.046], [2.198, 0.014, 24.758], [3.949, 1.31, 24.382], [5.699, 0.011, 24.748], [0.608, 2.783, 20.459], [7.188, 5.609, 20.564], [8.224, 0.727, 16.611], [2.199, 7.706, 24.794], [2.199, 2.459, 24.801], [4.183, 4.35, 18.956], [0.285, 7.437, 19.384], [9.196, 2.454, 24.8], [0.452, 8.033, 22.978], [3.942, 0.061, 22.795], [4.169, 1.566, 18.858], [2.198, 5.264, 24.741], [5.26, 6.679, 20.422], [7.448, 0.056, 22.793], [7.237, 8.942, 14.868], [6.389, 2.702, 17.398], [5.769, -1.029, 21.13], [1.669, 5.332, 16.438], [7.477, 9.404, 16.897], [7.285, 7.107, 19.165], [3.937, 5.309, 22.777], [8.99, 8.14, 19.522], [0.451, 6.556, 24.363], [5.701, 7.702, 24.79], [2.199, -1.348, 23.276], [7.449, 8.029, 22.972], [9.001, 6.554, 20.909], [7.233, -0.8, 19.0], [3.947, 8.034, 22.978], [5.672, 2.99, 19.305], [0.449, 1.309, 24.382], [5.569, 8.394, 19.334], [9.2, 5.259, 24.73], [0.682, 3.874, 17.342], [9.199, 3.89, 23.262], [2.199, 3.896, 23.267], [3.982, 0.492, 20.609], [2.336, 6.616, 20.742], [5.702, 2.456, 24.8], [0.725, 4.56, 19.205], [2.133, 3.949, 21.181], [5.697, 5.262, 24.728], [0.451, 0.061, 22.795], [7.449, 1.307, 24.378], [2.211, 2.688, 16.731], [5.713, 1.542, 20.829], [9.198, 7.7, 24.788], [3.78, -1.115, 19.486], [8.316, 2.35, 17.719], [9.201, -1.354, 23.271], [5.649, 4.187, 21.146], [7.447, 5.303, 22.774], [0.465, 5.91, 20.691], [2.19, 0.846, 18.076], [9.004, 8.385, 17.421], [5.662, 8.529, 17.306], [0.61, 5.244, 13.783], [9.58, 3.856, 21.169], [0.426, 0.465, 14.178], [0.099, 2.17, 18.561], [7.269, 5.795, 16.479], [5.419, 1.427, 14.783], [3.684, 4.047, 14.163], [3.712, 4.371, 16.496], [2.17, 7.814, 17.582], [3.285, 8.35, 13.8]]}, "run_times": ["melt and quench of 2 cells with the learned potential PET-MAD, 64 runs (157 atoms): 2,016 to 4,639 s each on 4 vCPUs (AMD EPYC, Intel Xeon).", "r²SCAN relaxation, 127 runs (157 atoms): 111 to 1,214 s each on 16 vCPUs (AMD EPYC, Intel Xeon).", "HSE06 single point, 4 runs (157 atoms): 427 to 659 s each on 16 vCPUs (AMD EPYC)."]}